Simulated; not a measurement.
{"formula": "C15H13FN2O", "space_group": "P2_1", "property": "orbital make-up of the electronic states", "method": {"name": "r²SCAN+rVV10, with Löwdin's projections of the states", "program": "our DFT code", "known_error": "In our tests on 61 crystals, our DFT code and VASP agreed within 0.05 eV on a centre and 1 point on a share nine times in ten, but another choice of orbitals often changes a share by 10 to 60% of itself, and typically moves a centre by 0.1 eV, or by 0.3 for an early metal's d and 0.7 for a metal's p."}, "notes": ["Our DFT code projects the states on free atoms' orbitals, made orthogonal by Löwdin's method, and our own script averages over energy, so counts and shares are approximate.", "A shell's centre is the mean energy of the middle 80% of its filled states, over all its element's atoms, and its marks are the means around their 10% and 90% points. Its count includes its share of the bonds, so a formally empty shell has one too.", "What a shell has below the lowest energy that is counted, as in the 2s bands of N, O and F, is left out, so its count can be short.", "Energies are from the valence-band top, and states are counted down to −12 eV. A shell may have gaps between its marks, so its centre is a mean and needn't be a level. Weight in a distant band can pull a mark far out, and the centre too.", "The shares of the highest filled and the lowest empty state are means over any states that are degenerate with them. Those within 0.3 eV can differ, since a flatter band nearby can outweigh that state.", "The rest of the states lies in shells that aren't named, such as most elements' outer s, or in no orbital, as between the atoms.", "The remaining notes are on the crystal's structure and ground state.", "In a crystal of molecules, the gap in r²SCAN+rVV10 was typically 35 to 45% narrower than by G₀W₀ in our tests."], "values": {"filled_shells": {"C 2p": {"electrons_per_atom": 2.7, "centre_eV": -4.66, "lower_mark_eV": -9.3, "upper_mark_eV": -0.9}, "H 1s": {"electrons_per_atom": 0.7, "centre_eV": -5.8, "lower_mark_eV": -9.6, "upper_mark_eV": -2.6}, "O 2p": {"electrons_per_atom": 4.7, "centre_eV": -2.74, "lower_mark_eV": -6.3, "upper_mark_eV": -0.3}, "N 2p": {"electrons_per_atom": 3.8, "centre_eV": -4.24, "lower_mark_eV": -8.9, "upper_mark_eV": -0.6}, "F 2p": {"electrons_per_atom": 5.3, "centre_eV": -5.87, "lower_mark_eV": -9.0, "upper_mark_eV": -3.1}}, "shares_within_0.3_eV_of_the_valence_band_top_percent": {"C 2p": 51, "O 2p": 27, "N 2p": 16, "F 2p": 3, "H 1s": 1, "the rest": 3}, "shares_within_0.3_eV_of_the_conduction_band_bottom_percent": {"C 2p": 72, "N 2p": 20, "F 2p": 2, "H 1s": 1, "O 2p": 1, "the rest": 5}, "shares_of_the_highest_filled_state_percent": {"C 2p": 47, "O 2p": 29, "N 2p": 17, "F 2p": 3, "H 1s": 2, "the rest": 3}, "shares_of_the_lowest_empty_state_percent": {"C 2p": 73, "N 2p": 19, "F 2p": 2, "H 1s": 1, "the rest": 5}}, "structure": {"cell": {"a": 6.574, "b": 7.668, "c": 12.421, "beta": 103}, "sites": [["C", "2a", 0.0185, 0, 0.3684], ["C", "2a", 0.0571, 0.4081, 0.7285], ["C", "2a", 0.1134, 0.5265, 0.5606], ["C", "2a", 0.1857, 0.003, 0.0429], ["C", "2a", 0.2617, 0.344, 0.7529], ["C", "2a", 0.2952, 0.3, 0.1969], ["C", "2a", 0.2789, 0.86, 0.7319], ["C", "2a", 0.3169, 0.466, 0.5823], ["C", "2a", 0.3435, 0.2438, 0.8531], ["C", "2a", 0.3523, 0.135, 0.0286], ["C", "2a", 0.3711, 0.3947, 0.2931], ["C", "2a", 0.355, 0.7666, 0.8284], ["C", "2a", 0.3899, 0.3728, 0.6788], ["C", "2a", 0.4316, 0.235, 0.1354], ["C", "2a", 0.4157, 0.9239, 0.6707], ["H", "2a", 0.0431, 0.8826, 0.2148], ["H", "2a", 0.0574, 0.6588, 0.0387], ["H", "2a", 0.1218, 0.4572, 0.9832], ["H", "2a", 0.1762, 0.0513, 0.3887], ["H", "2a", 0.1288, 0.2767, 0.1697], ["H", "2a", 0.1128, 0.8839, 0.7042], ["H", "2a", 0.2626, 0.446, 0.3393], ["H", "2a", 0.2485, 0.7161, 0.8761], ["H", "2a", 0.3548, 0.9986, 0.5963], ["H", "2a", 0.4145, 0.4926, 0.5248], ["H", "2a", 0.4746, 0.1573, 0.8509], ["H", "2a", 0.4817, 0.0573, 0.0113], ["H", "2a", 0.4511, 0.824, 0.301], ["O", "2a", 0.2399, 0.8637, 0.0912], ["N", "2a", 0.0135, 0.5461, 0.9963], ["N", "2a", 0.2672, 0.2539, 0.9388], ["F", "2a", 0.0409, 0.6151, 0.4658]], "relaxed_in": "r²SCAN+rVV10", "starting_structure": "a measured one from the Crystallography Open Database"}, "ground_state": {"method": "r²SCAN+rVV10", "program": "our DFT code", "energy_above_hull_meV_per_atom": 224, "magnetic_order": "none"}, "notes_on_the_results": {"notes": ["The remaining notes are on the crystal's structure and ground state.", "Its volume ends 8% smaller than in the measured structure from which it began. The calculation leaves out thermal and zero-point expansion."]}, "run_times": {"this_property": ["Our DFT code, r²SCAN+rVV10 single point with density of states (64 atoms, 48 k-points, 360-point k-mesh for the density of states): 5.1 min on 16 vCPUs (Intel Xeon)."]}}